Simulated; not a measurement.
{"formula": "Zr3Cu2Zn", "space_group": "P4/mmm", "property": "orbital make-up of the electronic states", "method": {"name": "r²SCAN, with Löwdin's projections of the states", "program": "our DFT code", "known_error": "In our tests on 61 crystals, our DFT code and VASP agreed within 0.05 eV on a centre and 1 point on a share nine times in ten, but another choice of orbitals often changes a share by 10 to 60% of itself, and typically moves a centre by 0.1 eV, or by 0.3 for an early metal's d and 0.7 for a metal's p."}, "notes": ["Our DFT code projects the states on free atoms' orbitals, made orthogonal by Löwdin's method, and our own script averages over energy, so counts and shares are approximate.", "A shell's centre is the mean energy of the middle 80% of its filled states, over all its element's atoms, and its marks are the means around their 10% and 90% points. Its count includes its share of the bonds, so a formally empty shell has one too.", "In our tests against measurement (in arXiv:1505.05245 and arXiv:2007.11150), r²SCAN put the d states of Zn and Cd 1.6 to 3.2 eV too high.", "Energies are from the Fermi level, and states are counted down to −12 eV, or −17 for Zr 4d and Zn 3d. A shell may have gaps between its marks, so its centre is a mean and needn't be a level. Weight in a distant band can pull a mark far out, and the centre too.", "Densities of states are of both spins, and are converged to about 5%, except beside narrow peaks and in dips. Those at the Fermi level are averaged over about 0.1 eV, so beside a steep edge they take in its tail.", "The rest of the states lies in shells that aren't named, such as most elements' outer s, or in no orbital, as between the atoms. Most metals' empty p shells aren't projected on, so their neighbours' counts and shares take in part of that weight.", "The remaining notes are on the crystal's structure and ground state.", "r²SCAN can give a metal moments that are too large, or that the real one lacks, and can choose the wrong order."], "caution": "The crystal's structure or ground state is in some doubt; see the notes after the results.", "structure": {"cell": {"a": 3.269, "c": 9.925}, "sites": [["Zr", "1a", 0, 0, 0], ["Zr", "2g", 0, 0, 0.3278], ["Cu", "2h", 0.5, 0.5, 0.1693], ["Zn", "1d", 0.5, 0.5, 0.5]], "relaxed_in": "r²SCAN", "starting_structure": "a calculated one from the Alexandria database"}, "values": {"filled_shells": {"Zr 4d": {"electrons_per_atom": 3.3, "centre_eV": -1.85, "lower_mark_eV": -4.4, "upper_mark_eV": -0.3}, "Cu 3d": {"electrons_per_atom": 9.6, "centre_eV": -3.33, "lower_mark_eV": -3.9, "upper_mark_eV": -2.5}, "Zn 3d": {"electrons_per_atom": 9.9, "centre_eV": -7.25, "lower_mark_eV": -7.4, "upper_mark_eV": -7.1}}, "states_at_the_fermi_level_per_eV_per_atom": 0.7, "mean_states_per_eV_per_atom_in_ranges_from_the_fermi_level": {"−1.5 to 0 eV": 0.82, "−0.3 to 0 eV": 0.82, "0 to 0.3 eV": 0.59, "0 to 1.5 eV": 0.71}, "shares_at_the_fermi_level_percent": {"Zr 4d": 73, "Cu 3d": 7, "the rest": 20}, "states_at_the_fermi_level_per_eV_per_atom_of_its_element": {"Zr 4d": 1.02, "Cu 3d": 0.15, "Zn 3d": 0.01}}, "ground_state": {"method": "r²SCAN", "program": "our DFT code", "energy_above_hull_meV_per_atom": 43, "magnetic_order": "ferromagnetic", "kind_of_order_is_decided_in_this_method": false}, "notes_on_the_results": {"notes": ["Within 1.5 eV of the Fermi level the density of states, per eV and atom and averaged over about 0.1 eV, is highest (1.03) at −0.60 eV. Within 1.5 eV of the Fermi level it is lowest (0.56) at +0.15 eV.", "The remaining notes are on the crystal's structure and ground state.", "The magnetic order is undecided, since the lowest states are too close to rank with confidence."]}, "run_times": {"this_property": ["Our DFT code, r²SCAN single point with density of states (6 atoms, 484 k-points, 2,800-point k-mesh for the density of states, spin-polarised): 38 s on 16 vCPUs (Intel Xeon)."]}}